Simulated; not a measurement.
{"formula": "Bi2O2(TeO3)", "space_group": "Aem2", "property": "orbital make-up of the electronic states", "method": {"name": "r²SCAN+rVV10, with Löwdin's projections of the states", "program": "our DFT code", "known_error": "In our tests on 61 crystals, our DFT code and VASP agreed within 0.05 eV on a centre and 1 point on a share nine times in ten, but another choice of orbitals often changes a share by 10 to 60% of itself, and typically moves a centre by 0.1 eV, or by 0.3 for an early metal's d and 0.7 for a metal's p."}, "notes": ["Our DFT code projects the states on free atoms' orbitals, made orthogonal by Löwdin's method, and our own script averages over energy, so counts and shares are approximate.", "A shell's centre is the mean energy of the middle 80% of its filled states, over all its element's atoms, and its marks are the means around their 10% and 90% points. Its count includes its share of the bonds, so a formally empty shell has one too.", "What a shell has below the lowest energy that is counted, as in the 2s bands of N, O and F, is left out, so its count can be short.", "Energies are from the valence-band top, and states are counted down to −12 eV, or −17 for Bi 6s and Te 5s. A shell may have gaps between its marks, so its centre is a mean and needn't be a level. Weight in a distant band can pull a mark far out, and the centre too.", "The shares of the highest filled and the lowest empty state are means over any states that are degenerate with them. Those within 0.3 eV can differ, since a flatter band nearby can outweigh that state.", "The rest of the states lies in shells that aren't named, such as most elements' outer s, or in no orbital, as between the atoms.", "These states are calculated without spin–orbit coupling, which would split Bi 6p and Te 5p.", "The remaining notes are on the crystal's structure and ground state.", "Without spin–orbit coupling, a wide gap in r²SCAN+rVV10 of an oxide of Bi is typically within about 10% of the measured edge of absorption."], "values": {"filled_shells": {"Bi 6s": {"electrons_per_atom": 1.8, "centre_eV": -7.88, "lower_mark_eV": -10.2, "upper_mark_eV": -0.7}, "Bi 6p": {"electrons_per_atom": 1.3, "centre_eV": -3.55, "lower_mark_eV": -5.6, "upper_mark_eV": -1.2}, "Te 5s": {"electrons_per_atom": 1.3, "centre_eV": -8.47, "lower_mark_eV": -10.5, "upper_mark_eV": -1.5}, "Te 5p": {"electrons_per_atom": 2.0, "centre_eV": -4.38, "lower_mark_eV": -6.2, "upper_mark_eV": -1.5}, "O 2p": {"electrons_per_atom": 5.0, "centre_eV": -2.63, "lower_mark_eV": -6.1, "upper_mark_eV": -0.8}}, "shares_within_0.3_eV_of_the_valence_band_top_percent": {"O 2p": 71, "Bi 6s": 16, "Bi 6p": 6, "Te 5p": 2, "Te 5s": 2, "the rest": 3}, "shares_within_0.3_eV_of_the_conduction_band_bottom_percent": {"Te 5p": 43, "O 2p": 22, "Bi 6p": 15, "Bi 6s": 1, "the rest": 19}, "shares_of_the_highest_filled_state_percent": {"O 2p": 69, "Bi 6s": 15, "Bi 6p": 5, "Te 5p": 4, "Te 5s": 4, "the rest": 3}, "shares_of_the_lowest_empty_state_percent": {"Te 5p": 43, "O 2p": 20, "Bi 6p": 18, "the rest": 19}}, "structure": {"cell": {"a": 11.541, "b": 16.442, "c": 5.497}, "sites": [["Bi", "4c", 0.1208, 0.25, 0], ["Bi", "4c", 0.3763, 0.25, 0.4821], ["Bi", "8d", 0.1088, 0.085, 0.4682], ["Te", "8d", 0.3685, 0.0797, 0.9602], ["O", "4a", 0, 0, 0.2671], ["O", "4c", 0.2095, 0.25, 0.3492], ["O", "8d", 0.0186, 0.1606, 0.1884], ["O", "8d", 0.2349, 0.0454, 0.1214], ["O", "8d", 0.2965, 0.1593, 0.7682], ["O", "8d", 0.4336, 0.1449, 0.2061]], "relaxed_in": "r²SCAN+rVV10", "starting_structure": "a measured one from the Crystallography Open Database"}, "ground_state": {"method": "r²SCAN+rVV10", "program": "our DFT code", "energy_above_hull_meV_per_atom": 0, "magnetic_order": "none"}, "run_times": {"this_property": ["Our DFT code, r²SCAN+rVV10 single point with density of states (32 atoms, 75 k-points, 605-point k-mesh for the density of states): 3.8 min on 16 vCPUs (Intel Xeon)."]}}